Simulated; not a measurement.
{"series": "Films of Pd5ZnP (space group P4/mmm) with diffuse faces", "what_changes": "the face and the current's direction", "about": "These values are gathered from the members' own records, and the series may have further members that aren't given here. A pair of members is compared in the methods that have both. The methods disagree on it if two put it in opposite orders, each by more than any stated margin, and it's otherwise too close to tell if one is within that margin. Signs are counted likewise. A percentage is null where the mean size is within the margin. Agreement between methods doesn't show that they're right.", "quantities": [{"quantity": "the resistivity at 10 nm and 295 K, in µΩ cm", "methods_and_checks": ["Plane-wave PAW DFT, on perfect crystals, each at its functional's own 0 K lattice. Each film or square line is a flawless single crystal at 295 K, with the bulk's bands, and with walls that are assumed to scatter every electron diffusely. Grain boundaries, liners, surface states and confinement are left out, so the narrowest widths only show that model's limit. It's solved in the relaxation-time approximation, in which each state takes the transport time of the nearest patch of the Fermi surface in the bulk's full Boltzmann solution for scattering by phonons. A mean is over 192 evenly spread orientations, as for long grains in series. This model passed its lab check on elemental metals' films. With diffuse faces the main method differed from 16 measured rises in resistivity of thin single-crystal films, of 6 elemental metals and nearly all from one laboratory, by 39% on average (12 too low), where our limit for passing is 50%, and gave about half of the one magnet's. It differed from 12 less certain values by a factor of 1.5 on average. An earlier study of this model missed a stricter limit on more films. Lines are unchecked. No compound has a firm check. The indices count a conventional cell whose a, b and c are 3.89, 3.89 and 6.80 Å."], "members": [{"member": "(001), with the current along [100]", "r²SCAN": 19.7, "PBEsol": 21.9, "RPBE": 21.7, "r²SCAN with spin–orbit coupling": 20.2}, {"member": "(001), with the current at right angles to [100]", "r²SCAN": 19.7, "PBEsol": 21.9, "RPBE": 21.7, "r²SCAN with spin–orbit coupling": 20.2}, {"member": "(100), with the current along [010]", "r²SCAN": 18.9, "PBEsol": 20.4, "RPBE": 20.9, "r²SCAN with spin–orbit coupling": 19.4}, {"member": "(100), with the current at right angles to [010]", "r²SCAN": 14.7, "PBEsol": 15.8, "RPBE": 16.8, "r²SCAN with spin–orbit coupling": 14.9}, {"member": "(110), with the current along [1-10]", "r²SCAN": 24.7, "PBEsol": 26.3, "RPBE": 27.0, "r²SCAN with spin–orbit coupling": 25.3}, {"member": "(110), with the current at right angles to [1-10]", "r²SCAN": 15.5, "PBEsol": 16.7, "RPBE": 17.7, "r²SCAN with spin–orbit coupling": 15.7}, {"member": "(101), with the current along [010]", "r²SCAN": 20.1, "PBEsol": 21.8, "RPBE": 22.1, "r²SCAN with spin–orbit coupling": 20.6}, {"member": "(101), with the current at right angles to [010]", "r²SCAN": 19.1, "PBEsol": 19.8, "RPBE": 21.3, "r²SCAN with spin–orbit coupling": 19.5}, {"member": "(111), with the current along [1-10]", "r²SCAN": 23.8, "PBEsol": 25.4, "RPBE": 26.0, "r²SCAN with spin–orbit coupling": 24.3}, {"member": "(111), with the current at right angles to [1-10]", "r²SCAN": 17.3, "PBEsol": 18.0, "RPBE": 19.4, "r²SCAN with spin–orbit coupling": 17.6}], "agreement": {"margin": 0.2, "all methods": {"on_each_member's_sign": {"agree": 10, "disagree": 0}, "on_each_pair's_order": {"agree": 41, "disagree": 1, "too_close_to_tell": 3}}, "PBEsol against r²SCAN": {"on_each_member's_sign": {"agree": 10, "disagree": 0}, "on_each_pair's_order": {"agree": 41, "disagree": 0, "too_close_to_tell": 4}, "mean_difference": 1.45, "mean_absolute_difference_as_percent_of_the_mean_size": 7.5, "mean_absolute_difference_in_changes_between_members_as_percent_of_their_mean_size": 17.1}, "RPBE against r²SCAN": {"on_each_member's_sign": {"agree": 10, "disagree": 0}, "on_each_pair's_order": {"agree": 43, "disagree": 0, "too_close_to_tell": 2}, "mean_difference": 2.11, "mean_absolute_difference_as_percent_of_the_mean_size": 10.9, "mean_absolute_difference_in_changes_between_members_as_percent_of_their_mean_size": 3.5}, "r²SCAN with spin–orbit coupling against r²SCAN": {"on_each_member's_sign": {"agree": 10, "disagree": 0}, "on_each_pair's_order": {"agree": 43, "disagree": 0, "too_close_to_tell": 2}, "mean_difference": 0.42, "mean_absolute_difference_as_percent_of_the_mean_size": 2.2, "mean_absolute_difference_in_changes_between_members_as_percent_of_their_mean_size": 4.2}}}]}